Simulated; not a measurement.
{"formula": "SrHgTc2O8", "space_group": "P-3m1", "property": "orbital make-up of the electronic states", "method": {"name": "r²SCAN+rVV10, with Löwdin's projections of the states", "program": "our DFT code", "known_error": "In our tests on 61 crystals, our DFT code and VASP agreed within 0.05 eV on a centre and 1 point on a share nine times in ten, but another choice of orbitals often changes a share by 10 to 60% of itself, and typically moves a centre by 0.1 eV, or by 0.3 for an early metal's d and 0.7 for a metal's p."}, "notes": ["Our DFT code projects the states on free atoms' orbitals, made orthogonal by Löwdin's method, and our own script averages over energy, so counts and shares are approximate.", "A shell's centre is the mean energy of the middle 80% of its filled states, over all its element's atoms, and its marks are the means around their 10% and 90% points. Its count includes its share of the bonds, so a formally empty shell has one too.", "What a shell has below the lowest energy that is counted, as in the 2s bands of N, O and F, is left out, so its count can be short.", "Energies are from the valence-band top, and states are counted down to −12 eV, or −17 for Hg 5d. A shell may have gaps between its marks, so its centre is a mean and needn't be a level. Weight in a distant band can pull a mark far out, and the centre too.", "The shares of the highest filled and the lowest empty state are means over any states that are degenerate with them. Those within 0.3 eV can differ, since a flatter band nearby can outweigh that state.", "The empty d shell of Sr is projected on for the shares, and not for the counts.", "The d shell of Sr is wide enough to take in part of the neighbours' states, so its weight in the filled states can be too high.", "These states are calculated without spin–orbit coupling, which would split Hg 5d.", "The remaining notes are on the crystal's structure and ground state.", "The gap in r²SCAN+rVV10 is typically 20 to 30% too narrow, by our tests."], "caution": "Some of these results are doubtful; see the notes after them.", "values": {"filled_shells": {"Hg 5d": {"electrons_per_atom": 10.0, "centre_eV": -4.01, "lower_mark_eV": -4.2, "upper_mark_eV": -3.7}, "Tc 4d": {"electrons_per_atom": 4.2, "centre_eV": -5.82, "lower_mark_eV": -6.2, "upper_mark_eV": -5.5}, "O 2p": {"electrons_per_atom": 4.7, "centre_eV": -3.47, "lower_mark_eV": -6.0, "upper_mark_eV": -2.1}}, "shares_within_0.3_eV_of_the_valence_band_top_percent": {"O 2p": 12, "Tc 4d": 5, "Sr 4d": 3, "the rest": 80}, "shares_within_0.3_eV_of_the_conduction_band_bottom_percent": {"Tc 4d": 48, "O 2p": 44, "Sr 4d": 5, "the rest": 3}, "shares_of_the_highest_filled_state_percent": {"O 2p": 16, "Tc 4d": 1, "the rest": 83}, "shares_of_the_lowest_empty_state_percent": {"Tc 4d": 48, "O 2p": 39, "Sr 4d": 10, "the rest": 3}}, "structure": {"cell": {"a": 6.437, "c": 7.215}, "sites": [["Sr", "1a", 0, 0, 0], ["Hg", "1b", 0, 0, 0.5], ["Tc", "2d", "1/3", "2/3", 0.2623], ["O", "2d", "1/3", "2/3", 0.4967], ["O", "6i", 0.1879, 0.8121, 0.1829]], "relaxed_in": "r²SCAN+rVV10", "starting_structure": "a calculated one from the Alexandria database"}, "ground_state": {"method": "r²SCAN+rVV10", "program": "our DFT code", "energy_above_hull_meV_per_atom": 84, "magnetic_order": "none"}, "notes_on_the_results": {"notes": ["The rest of the states lies in shells that aren't named, such as most elements' outer s, or in no orbital, as between the atoms. At the valence-band top it is so large that the named shells are a poor description. Most metals' empty p shells aren't projected on, so their neighbours' counts and shares take in part of that weight.", "The remaining notes are on the crystal's structure and ground state.", "The crystal's relaxation began in space group C2/m with 12 atoms in the primitive cell, and ended within 0.03 Å of the higher symmetry of space group P-3m1.", "The crystal's strongest bonds, judged by their lengths, formed layers before its relaxation, and now form a three-dimensional network."]}, "run_times": {"this_property": ["Our DFT code, r²SCAN+rVV10 single point with density of states, 2 runs (12 atoms, 100 k-points, 800-point k-mesh for the density of states): 40 to 47 s each on 16 vCPUs (Intel Xeon).", "Of these, the runs added for the analysis of the shells (methods run: r²SCAN+rVV10) used 11 vCPU-minutes.", "Of these, the runs added for the analysis of the band edges (methods run: r²SCAN+rVV10) used 13 vCPU-minutes.", "A calculation may also rest on runs that weren't added for it."]}}